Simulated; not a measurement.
{"formula": "AgCrSe2", "space_group": "R3m", "property": "effective masses", "method": {"name": "r²SCAN without spin–orbit coupling or phonons, as the bare bands' conductivity masses, averaged over each edge's carriers at 300 K", "program": "The DFT code and BoltzTraP2 26.3.1", "known_error": "We have no test on magnets, whose masses depend strongly on the functional."}, "notes": ["A carrier's mass is the harmonic mean over directions.", "The distance to the next band is the least at one k-point, among the states within 0.1 eV of the edge.", "Spin–orbit coupling splits a degenerate valence top, and can make the holes' density-of-states mass lighter.", "The moments are held in their order, which a real crystal may have lost at 300 K. Another order, even of nearly the same energy, can halve or double a heavy mass.", "The remaining notes are on the crystal's structure and ground state.", "r²SCAN can choose the wrong magnetic order, or give one to a crystal that really has none."], "caution": "The crystal's structure or ground state is in some doubt; see the notes after the results.", "structure": {"cell": {"a": 3.73, "c": 21.102}, "sites": [["Ag", "3a", 0, 0, 0], ["Cr", "3a", 0, 0, 0.151], ["Se", "3a", 0, 0, 0.4169], ["Se", "3a", 0, 0, 0.8801]], "relaxed_in": "r²SCAN", "starting_structure": "a measured one from the Crystallography Open Database"}, "values": {"electron_mass_mₑ": 0.53, "electron_masses_by_direction_mₑ": {"in the ab plane": 0.44, "along c": 0.86}, "electron_density_of_states_mass_mₑ": 1.7, "effective_density_of_conduction_states_at_300_K_per_cm3": 5.6e+19, "distance_to_the_next_conduction_band_of_its_spin_eV": 0.81, "hole_mass_mₑ": 0.99, "hole_masses_by_direction_mₑ": {"in the ab plane": 0.91, "along c": 1.2}, "hole_density_of_states_mass_mₑ": 1.4, "effective_density_of_valence_states_at_300_K_per_cm3": 4.3e+19, "distance_to_the_next_valence_band_of_its_spin_eV": 0.0}, "ground_state": {"method": "r²SCAN", "program": "dft", "energy_above_hull_meV_per_atom": 0, "magnetic_order": "antiferromagnetic"}, "notes_on_the_results": {"notes": ["Two bands of one spin meet at the valence top.", "The magnetic cell is twice as large as the crystal's primitive cell. That folds the bands, so the next band can be the same one, brought from another wavevector.", "The remaining notes are on the crystal's structure and ground state.", "Learned potentials relaxed some other structures of this formula and put them higher, and DFT didn't calculate them, so one may still be lower.", "Without a U, the gap in r²SCAN of a compound with moments on an open d shell can be several times too narrow."]}, "run_times": {"this_property": ["r²SCAN single point with band energies, 2 runs (8 atoms, 256 k-points, spin-polarised): 16 s (bands at 1 k-point) and 43 s (bands at 40 k-points) on 4 vCPUs.", "r²SCAN single point with band energies, 5 runs (8 atoms, 256 k-points, spin-polarised): from 24 s (bands at 255 k-points) to 36 s (bands at 320 k-points) on 16 vCPUs (AMD EPYC), summing to 2.7 min.", "BoltzTraP2, band interpolation and Boltzmann transport (8 atoms, 10 bands, 750 irreducible k-points): 25 s on 4 vCPUs (Intel Xeon).", "Together these used 49 vCPU-minutes."]}}